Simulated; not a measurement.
{"series": "NH₃ splitting across the bonds of amorphous Zr₂Al₂O₇", "what_changes": "the bond", "about": "These values are gathered from the members' own records, and the series may have further members that aren't given here. A pair of members is compared in the methods that have both. The methods disagree on it if two put it in opposite orders, each by more than any stated margin, and it's otherwise too close to tell if one is within that margin. Signs are counted likewise. A percentage is null where the mean size is within the margin. Agreement between methods doesn't show that they're right.", "quantities": [{"quantity": "the lowest top over the free gas, in eV", "methods_and_checks": ["Plane-wave PAW DFT in VASP 6.6.1, at Γ, in periodic amorphous cells with no surface, which a learned potential quenched or annealed and DFT relaxed. The learned potential PET-MAD searched the bonds, and r²SCAN+rVV10 repeated a few. The other methods are single points at its structures. A molecule H–Y splits across a bond M–X, to give M–Y and X–H. It reacts, with no second one to help it, and energies have no zero-point term. A top is a path's highest saddle, and its barrier counts from the lowest minimum found before it, inside the film. A lowest value is among the few bonds that DFT repeated, and a typical one is a mean over about three near the potential's median. Energies over the free gas include the strain of making room in a cell of fixed volume, which a surface would spare, and which can outweigh the bonds' own energies in a dense film or for a large molecule. At a metal, Y usually ends among several cations, of which M is only one and needn't be the nearest, so a film's different bonds can give much the same products. In a silicate X may have no second Si, so that the reaction there cuts no bridge between two Si. These reactions missed our thin check against measurements: the lowest energies of reaction were about 1.1 eV (530%) too low, the measured ones lay between our lowest and typical ones, and one of three orders was wrong. In small molecules all four functionals put such tops about 0.2 eV (15%) under CCSD(T)'s, so their agreement doesn't bound the error. A typical value is also unsure by about 0.2 eV (11 to 27%), from the choice of bonds. In films with a metal, a harder search moved values by up to 0.4 eV (about half their size), and a large molecule's typical ones by far more."], "members": [{"member": "Al–O", "note": "M and X stay bonded.", "r²SCAN+rVV10": 0.98, "r²SCAN": 1.32, "rev-vdW-DF2": 1.17, "PBE0-D3(BJ)": 0.86}, {"member": "Zr–O", "note": "M and X stay bonded.", "r²SCAN+rVV10": 1.03, "r²SCAN": 1.37, "rev-vdW-DF2": 1.26, "PBE0-D3(BJ)": 0.91}], "agreement": {"margin": 0.1, "all methods": {"on_each_member's_sign": {"agree": 2, "disagree": 0}, "on_each_pair's_order": {"agree": 0, "disagree": 0, "too_close_to_tell": 1}}, "r²SCAN against r²SCAN+rVV10": {"on_each_member's_sign": {"agree": 2, "disagree": 0}, "on_each_pair's_order": {"agree": 0, "disagree": 0, "too_close_to_tell": 1}, "mean_difference": 0.34, "mean_absolute_difference_as_percent_of_the_mean_size": 33.8, "mean_absolute_difference_in_changes_between_members_as_percent_of_their_mean_size": null}, "rev-vdW-DF2 against r²SCAN+rVV10": {"on_each_member's_sign": {"agree": 2, "disagree": 0}, "on_each_pair's_order": {"agree": 0, "disagree": 0, "too_close_to_tell": 1}, "mean_difference": 0.21, "mean_absolute_difference_as_percent_of_the_mean_size": 20.9, "mean_absolute_difference_in_changes_between_members_as_percent_of_their_mean_size": null}, "PBE0-D3(BJ) against r²SCAN+rVV10": {"on_each_member's_sign": {"agree": 2, "disagree": 0}, "on_each_pair's_order": {"agree": 0, "disagree": 0, "too_close_to_tell": 1}, "mean_difference": -0.12, "mean_absolute_difference_as_percent_of_the_mean_size": 11.9, "mean_absolute_difference_in_changes_between_members_as_percent_of_their_mean_size": null}}}, {"quantity": "the barrier at the bond with the lowest top, in eV", "methods_and_checks": ["Plane-wave PAW DFT in VASP 6.6.1, at Γ, in periodic amorphous cells with no surface, which a learned potential quenched or annealed and DFT relaxed. The learned potential PET-MAD searched the bonds, and r²SCAN+rVV10 repeated a few. The other methods are single points at its structures. A molecule H–Y splits across a bond M–X, to give M–Y and X–H. It reacts, with no second one to help it, and energies have no zero-point term. A top is a path's highest saddle, and its barrier counts from the lowest minimum found before it, inside the film. A lowest value is among the few bonds that DFT repeated, and a typical one is a mean over about three near the potential's median. Energies over the free gas include the strain of making room in a cell of fixed volume, which a surface would spare, and which can outweigh the bonds' own energies in a dense film or for a large molecule. At a metal, Y usually ends among several cations, of which M is only one and needn't be the nearest, so a film's different bonds can give much the same products. In a silicate X may have no second Si, so that the reaction there cuts no bridge between two Si. These reactions missed our thin check against measurements: the lowest energies of reaction were about 1.1 eV (530%) too low, the measured ones lay between our lowest and typical ones, and one of three orders was wrong. In small molecules all four functionals put such tops about 0.2 eV (15%) under CCSD(T)'s, so their agreement doesn't bound the error. A typical value is also unsure by about 0.2 eV (11 to 27%), from the choice of bonds. In films with a metal, a harder search moved values by up to 0.4 eV (about half their size), and a large molecule's typical ones by far more."], "members": [{"member": "Al–O", "note": "M and X stay bonded.", "r²SCAN+rVV10": 1.31, "r²SCAN": 1.3, "rev-vdW-DF2": 1.28, "PBE0-D3(BJ)": 1.29}, {"member": "Zr–O", "note": "M and X stay bonded.", "r²SCAN+rVV10": 1.35, "r²SCAN": 1.35, "rev-vdW-DF2": 1.37, "PBE0-D3(BJ)": 1.33}], "agreement": {"margin": 0.1, "all methods": {"on_each_member's_sign": {"agree": 2, "disagree": 0}, "on_each_pair's_order": {"agree": 0, "disagree": 0, "too_close_to_tell": 1}}, "r²SCAN against r²SCAN+rVV10": {"on_each_member's_sign": {"agree": 2, "disagree": 0}, "on_each_pair's_order": {"agree": 0, "disagree": 0, "too_close_to_tell": 1}, "mean_difference": -0.005, "mean_absolute_difference_as_percent_of_the_mean_size": 0.4, "mean_absolute_difference_in_changes_between_members_as_percent_of_their_mean_size": null}, "rev-vdW-DF2 against r²SCAN+rVV10": {"on_each_member's_sign": {"agree": 2, "disagree": 0}, "on_each_pair's_order": {"agree": 0, "disagree": 0, "too_close_to_tell": 1}, "mean_difference": -0.005, "mean_absolute_difference_as_percent_of_the_mean_size": 1.9, "mean_absolute_difference_in_changes_between_members_as_percent_of_their_mean_size": null}, "PBE0-D3(BJ) against r²SCAN+rVV10": {"on_each_member's_sign": {"agree": 2, "disagree": 0}, "on_each_pair's_order": {"agree": 0, "disagree": 0, "too_close_to_tell": 1}, "mean_difference": -0.02, "mean_absolute_difference_as_percent_of_the_mean_size": 1.5, "mean_absolute_difference_in_changes_between_members_as_percent_of_their_mean_size": null}}}, {"quantity": "the lowest energy of reaction, in eV", "methods_and_checks": ["Plane-wave PAW DFT in VASP 6.6.1, at Γ, in periodic amorphous cells with no surface, which a learned potential quenched or annealed and DFT relaxed. The learned potential PET-MAD searched the bonds, and r²SCAN+rVV10 repeated a few. The other methods are single points at its structures. A molecule H–Y splits across a bond M–X, to give M–Y and X–H. It reacts, with no second one to help it, and energies have no zero-point term. A top is a path's highest saddle, and its barrier counts from the lowest minimum found before it, inside the film. A lowest value is among the few bonds that DFT repeated, and a typical one is a mean over about three near the potential's median. Energies over the free gas include the strain of making room in a cell of fixed volume, which a surface would spare, and which can outweigh the bonds' own energies in a dense film or for a large molecule. At a metal, Y usually ends among several cations, of which M is only one and needn't be the nearest, so a film's different bonds can give much the same products. In a silicate X may have no second Si, so that the reaction there cuts no bridge between two Si. These reactions missed our thin check against measurements: the lowest energies of reaction were about 1.1 eV (530%) too low, the measured ones lay between our lowest and typical ones, and one of three orders was wrong. In small molecules all four functionals put such tops about 0.2 eV (15%) under CCSD(T)'s, so their agreement doesn't bound the error. A typical value is also unsure by about 0.2 eV (11 to 27%), from the choice of bonds. In films with a metal, a harder search moved values by up to 0.4 eV (about half their size), and a large molecule's typical ones by far more."], "members": [{"member": "Al–O", "note": "M and X stay bonded.", "r²SCAN+rVV10": 0.11, "r²SCAN": 0.44, "rev-vdW-DF2": 0.4, "PBE0-D3(BJ)": -0.14}, {"member": "Zr–O", "note": "M and X stay bonded.", "r²SCAN+rVV10": 0.57, "r²SCAN": 0.92, "rev-vdW-DF2": 0.78, "PBE0-D3(BJ)": 0.47}], "agreement": {"margin": 0.1, "all methods": {"on_each_member's_sign": {"agree": 1, "disagree": 1}, "on_each_pair's_order": {"agree": 1, "disagree": 0}}, "r²SCAN against r²SCAN+rVV10": {"on_each_member's_sign": {"agree": 2, "disagree": 0}, "on_each_pair's_order": {"agree": 1, "disagree": 0}, "mean_difference": 0.34, "mean_absolute_difference_as_percent_of_the_mean_size": 100.0, "mean_absolute_difference_in_changes_between_members_as_percent_of_their_mean_size": 4.3}, "rev-vdW-DF2 against r²SCAN+rVV10": {"on_each_member's_sign": {"agree": 2, "disagree": 0}, "on_each_pair's_order": {"agree": 1, "disagree": 0}, "mean_difference": 0.25, "mean_absolute_difference_as_percent_of_the_mean_size": 73.5, "mean_absolute_difference_in_changes_between_members_as_percent_of_their_mean_size": 17.4}, "PBE0-D3(BJ) against r²SCAN+rVV10": {"on_each_member's_sign": {"agree": 1, "disagree": 1}, "on_each_pair's_order": {"agree": 1, "disagree": 0}, "mean_difference": -0.175, "mean_absolute_difference_as_percent_of_the_mean_size": 51.5, "mean_absolute_difference_in_changes_between_members_as_percent_of_their_mean_size": 32.6}}}, {"quantity": "a typical top over the free gas, in eV", "methods_and_checks": ["Plane-wave PAW DFT in VASP 6.6.1, at Γ, in periodic amorphous cells with no surface, which a learned potential quenched or annealed and DFT relaxed. The learned potential PET-MAD searched the bonds, and r²SCAN+rVV10 repeated a few. The other methods are single points at its structures. A molecule H–Y splits across a bond M–X, to give M–Y and X–H. It reacts, with no second one to help it, and energies have no zero-point term. A top is a path's highest saddle, and its barrier counts from the lowest minimum found before it, inside the film. A lowest value is among the few bonds that DFT repeated, and a typical one is a mean over about three near the potential's median. Energies over the free gas include the strain of making room in a cell of fixed volume, which a surface would spare, and which can outweigh the bonds' own energies in a dense film or for a large molecule. At a metal, Y usually ends among several cations, of which M is only one and needn't be the nearest, so a film's different bonds can give much the same products. In a silicate X may have no second Si, so that the reaction there cuts no bridge between two Si. These reactions missed our thin check against measurements: the lowest energies of reaction were about 1.1 eV (530%) too low, the measured ones lay between our lowest and typical ones, and one of three orders was wrong. In small molecules all four functionals put such tops about 0.2 eV (15%) under CCSD(T)'s, so their agreement doesn't bound the error. A typical value is also unsure by about 0.2 eV (11 to 27%), from the choice of bonds. In films with a metal, a harder search moved values by up to 0.4 eV (about half their size), and a large molecule's typical ones by far more."], "members": [{"member": "Al–O", "note": "It's over 3 bonds. M and X stay bonded at 3 of them. A doubt at one of them: With the gas taken from the path's start, the film relaxes to a form 0.56 eV over its first, so energies over the bare film may be too high by as much, and the barrier off by as much.", "r²SCAN+rVV10": 2.52, "r²SCAN": 2.84, "rev-vdW-DF2": 2.79, "PBE0-D3(BJ)": 2.3}, {"member": "Zr–O", "note": "It's over 3 bonds. M and X stay bonded at 3 of them. A doubt at one of them: With the gas taken from the path's start, the film relaxes to a form 2.61 eV over its first, so energies over the bare film may be too high by as much, and the barrier off by as much.", "r²SCAN+rVV10": 3.49, "r²SCAN": 3.83, "rev-vdW-DF2": 3.59, "PBE0-D3(BJ)": 3.37}], "agreement": {"margin": 0.1, "all methods": {"on_each_member's_sign": {"agree": 2, "disagree": 0}, "on_each_pair's_order": {"agree": 1, "disagree": 0}}, "r²SCAN against r²SCAN+rVV10": {"on_each_member's_sign": {"agree": 2, "disagree": 0}, "on_each_pair's_order": {"agree": 1, "disagree": 0}, "mean_difference": 0.33, "mean_absolute_difference_as_percent_of_the_mean_size": 11.0, "mean_absolute_difference_in_changes_between_members_as_percent_of_their_mean_size": 2.1}, "rev-vdW-DF2 against r²SCAN+rVV10": {"on_each_member's_sign": {"agree": 2, "disagree": 0}, "on_each_pair's_order": {"agree": 1, "disagree": 0}, "mean_difference": 0.185, "mean_absolute_difference_as_percent_of_the_mean_size": 6.2, "mean_absolute_difference_in_changes_between_members_as_percent_of_their_mean_size": 17.5}, "PBE0-D3(BJ) against r²SCAN+rVV10": {"on_each_member's_sign": {"agree": 2, "disagree": 0}, "on_each_pair's_order": {"agree": 1, "disagree": 0}, "mean_difference": -0.17, "mean_absolute_difference_as_percent_of_the_mean_size": 5.7, "mean_absolute_difference_in_changes_between_members_as_percent_of_their_mean_size": 10.3}}}, {"quantity": "a typical energy of reaction, in eV", "methods_and_checks": ["Plane-wave PAW DFT in VASP 6.6.1, at Γ, in periodic amorphous cells with no surface, which a learned potential quenched or annealed and DFT relaxed. The learned potential PET-MAD searched the bonds, and r²SCAN+rVV10 repeated a few. The other methods are single points at its structures. A molecule H–Y splits across a bond M–X, to give M–Y and X–H. It reacts, with no second one to help it, and energies have no zero-point term. A top is a path's highest saddle, and its barrier counts from the lowest minimum found before it, inside the film. A lowest value is among the few bonds that DFT repeated, and a typical one is a mean over about three near the potential's median. Energies over the free gas include the strain of making room in a cell of fixed volume, which a surface would spare, and which can outweigh the bonds' own energies in a dense film or for a large molecule. At a metal, Y usually ends among several cations, of which M is only one and needn't be the nearest, so a film's different bonds can give much the same products. In a silicate X may have no second Si, so that the reaction there cuts no bridge between two Si. These reactions missed our thin check against measurements: the lowest energies of reaction were about 1.1 eV (530%) too low, the measured ones lay between our lowest and typical ones, and one of three orders was wrong. In small molecules all four functionals put such tops about 0.2 eV (15%) under CCSD(T)'s, so their agreement doesn't bound the error. A typical value is also unsure by about 0.2 eV (11 to 27%), from the choice of bonds. In films with a metal, a harder search moved values by up to 0.4 eV (about half their size), and a large molecule's typical ones by far more."], "members": [{"member": "Al–O", "note": "It's over 3 bonds. M and X stay bonded at 3 of them. A doubt at one of them: With the gas taken from the path's start, the film relaxes to a form 0.56 eV over its first, so energies over the bare film may be too high by as much, and the barrier off by as much.", "r²SCAN+rVV10": 1.48, "r²SCAN": 1.81, "rev-vdW-DF2": 1.76, "PBE0-D3(BJ)": 1.26}, {"member": "Zr–O", "note": "It's over 3 bonds. M and X stay bonded at 3 of them. A doubt at one of them: With the gas taken from the path's start, the film relaxes to a form 2.61 eV over its first, so energies over the bare film may be too high by as much, and the barrier off by as much.", "r²SCAN+rVV10": 2.36, "r²SCAN": 2.7, "rev-vdW-DF2": 2.53, "PBE0-D3(BJ)": 2.17}], "agreement": {"margin": 0.1, "all methods": {"on_each_member's_sign": {"agree": 2, "disagree": 0}, "on_each_pair's_order": {"agree": 1, "disagree": 0}}, "r²SCAN against r²SCAN+rVV10": {"on_each_member's_sign": {"agree": 2, "disagree": 0}, "on_each_pair's_order": {"agree": 1, "disagree": 0}, "mean_difference": 0.335, "mean_absolute_difference_as_percent_of_the_mean_size": 17.4, "mean_absolute_difference_in_changes_between_members_as_percent_of_their_mean_size": 1.1}, "rev-vdW-DF2 against r²SCAN+rVV10": {"on_each_member's_sign": {"agree": 2, "disagree": 0}, "on_each_pair's_order": {"agree": 1, "disagree": 0}, "mean_difference": 0.225, "mean_absolute_difference_as_percent_of_the_mean_size": 11.7, "mean_absolute_difference_in_changes_between_members_as_percent_of_their_mean_size": 12.5}, "PBE0-D3(BJ) against r²SCAN+rVV10": {"on_each_member's_sign": {"agree": 2, "disagree": 0}, "on_each_pair's_order": {"agree": 1, "disagree": 0}, "mean_difference": -0.205, "mean_absolute_difference_as_percent_of_the_mean_size": 10.7, "mean_absolute_difference_in_changes_between_members_as_percent_of_their_mean_size": 3.4}}}]}